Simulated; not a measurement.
{"formula": "FeBO3", "space_group": "R-3c", "property": "the optical frequencies, with the atoms that move in each", "method": {"name": "lattice dynamics at Γ, starting from the crystal as relaxed in HSE06+D3", "program": "our DFT code", "run_in": "HSE06+D3", "as_run": ["Our DFT code calculated the vibrations at Γ by perturbation theory in HSE06+D3, for the relaxed crystal, in its magnetic order. The force constants come from a coarser k-mesh than usual, on which soft polar vibrations come out too soft."], "in_general": "The harmonic frequencies at the zone centre of the primitive cell are calculated in the ground state's own method and magnetic order, for a metal or an insulator. They leave out the longitudinal shift, anharmonicity and the rest of the zone, so they can't show that a crystal is stable. Against 15 or more crystals' measurements, r²SCAN's and HSE06's highest frequency was typically 2 or 3% off, more if soft. Our DFT code gives the force constants, or VASP the forces on displaced atoms, from which our own scripts take them. The scripts impose the crystal's symmetry and the acoustic sum rule, and find the modes."}, "notes": ["Our DFT code calculated the vibrations at Γ by perturbation theory in HSE06+D3, for the relaxed crystal, in its magnetic order. The force constants come from a coarser k-mesh than usual, on which soft polar vibrations come out too soft."], "caution": "Some of these results are doubtful; see the notes after them.", "structure": {"cell": {"a": 4.604, "c": 14.429}, "sites": [["Fe", "6b", 0, 0, 0], ["B", "6a", 0, 0, 0.25], ["O", "18e", 0.298, 0, 0.25]], "relaxed_in": "HSE06+D3", "starting_structure": "a measured one from the Crystallography Open Database"}, "values": {"lowest_optical_vibration_at_Γ_in_cm⁻¹": 222, "highest_vibration_at_Γ_without_the_longitudinal_shift_in_cm⁻¹": 1258}, "notes_on_the_results": {"notes": ["Optical vibrations at Γ in cm⁻¹, each with the element that has the largest share of its kinetic energy: 222 (×2, 70% Fe), 233 (48% O), 272 (×2, 52% O), 275 (×2, 86% O), 334 (100% Fe), 347 (×2, 62% O), 370 (79% O), 396 (×2, 98% O), 406 (86% O), 515 (74% O), 646 (×2, 92% O), 662 (×2, 91% O), 696 (77% B), 747 (53% B), 948 (100% O), 954 (100% O), 1240 (×2, 75% B), 1258 (×2, 76% B). In a polar crystal these are the transverse frequencies.", "Each element's frequency in cm⁻¹, if one of its atoms moved in every primitive cell, all in step, with the other atoms held, as a root mean square over sites and directions: Fe 253, B 971 and O 598. The root mean square of all the frequencies at Γ, with the three acoustic ones as zero, is 645 cm⁻¹."], "on_the_method": {"caveats": ["D3's coefficients change steeply with this crystal's size, which may have given it a false cell, energy, modulus or magnetic order."]}}, "run_times": {"this_calculation": ["Our DFT code, HSE06+D3 DFPT Γ-point phonons with their ground state (10 atoms, 4×4×4 k-mesh, spin-polarised): 13 min on 16 vCPUs (Intel Xeon)."]}}